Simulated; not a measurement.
{"formula": "C11H13NO2", "space_group": "C2", "property": "relaxed structure and formation energy", "method": {"name": "r²SCAN+rVV10", "program": "dft", "known_error": "On molecular and organic crystals with hydrogen in our tests, none with a Hubbard U, it put 14 formation energies 0.1 eV per atom below their measured enthalpies, and made volumes 5% too small, on average. Its competing phases and elements may have used any of our builds. Put on one zero, their energies agreed within 0.13 meV per atom in nine of ten, but about one magnetic run in fifty ended in another state."}, "notes": ["The hull is built from a list of measured and predicted phases of these elements, in the same method. Most of those were relaxed by a learned potential and then loosely by DFT, which in a few left the potential's cell as it was.", "The formation energy leaves out zero-point energy, which matters with so much hydrogen.", "The cohesive energy is relative to free atoms, and not to free molecules.", "An organic compound can lie far above the hull and still keep, since its bonds change only over high barriers.", "The groups are judged by their atoms' distances, and leave out bonds to metals.", "A label such as C1 counts that element's sites, in the structure's order.", "The formation energy is relative to graphite, H₂ molecules, O₂ molecules and N₂ molecules.", "Our list of phases has no other structure of this formula, so none was compared.", "In a crystal of molecules, the gap in r²SCAN+rVV10 was typically 35 to 45% narrower than by G₀W₀ in our tests."], "structure": {"cell": {"a": 14.744, "b": 5.972, "c": 11.757, "beta": 120}, "sites": [["C", "4c", 0.0076, 0, 0.2247], ["C", "4c", 0.0224, 0.8335, 0.3297], ["C", "4c", 0.0371, 0.6488, 0.7014], ["C", "4c", 0.1013, 0.9805, 0.896], ["C", "4c", 0.1074, 0.8784, 0.4642], ["C", "4c", 0.1233, 0.5924, 0.8362], ["C", "4c", 0.1228, 0.739, 0.9422], ["C", "4c", 0.1225, 0.0886, 0.5234], ["C", "4c", 0.1793, 0.7121, 0.5389], ["C", "4c", 0.2033, 0.1217, 0.651], ["C", "4c", 0.2305, 0.4438, 0.2828], ["H", "4c", 0.0248, 0.5343, 0.6227], ["H", "4c", 0.0171, 0.1717, 0.2627], ["H", "4c", 0.0624, 0.682, 0.9638], ["H", "4c", 0.0702, 0.2252, 0.4691], ["H", "4c", 0.0862, 0.0677, 0.0468], ["H", "4c", 0.1183, 0.4163, 0.8577], ["H", "4c", 0.1474, 0.0533, 0.2475], ["H", "4c", 0.1576, 0.0295, 0.8652], ["H", "4c", 0.1658, 0.4613, 0.1829], ["H", "4c", 0.1747, 0.5482, 0.4961], ["H", "4c", 0.199, 0.6109, 0.8401], ["H", "4c", 0.1983, 0.7288, 0.0329], ["H", "4c", 0.2163, 0.2831, 0.6989], ["O", "4c", 0.0847, 0.9613, 0.1874], ["O", "4c", 0.1137, 0.1344, 0.9941], ["N", "4c", 0.2423, 0.2429, 0.3386]], "relaxed_in": "r²SCAN+rVV10", "before_relaxation": {"source": "a measured one from the Crystallography Open Database", "space_group": "C2", "cell": {"a": 15.561, "b": 6.152, "c": 11.984, "beta": 122.08}, "sites": [["C", "4c", 0.0057, 0, 0.2272], ["C", "4c", 0.024, 0.8404, 0.3323], ["C", "4c", 0.0302, 0.6565, 0.6978], ["C", "4c", 0.1002, 0.9753, 0.8951], ["C", "4c", 0.1117, 0.8832, 0.4681], ["C", "4c", 0.1179, 0.6006, 0.8319], ["C", "4c", 0.1208, 0.7415, 0.9385], ["C", "4c", 0.1275, 0.0832, 0.5296], ["C", "4c", 0.183, 0.7253, 0.539], ["C", "4c", 0.2096, 0.1137, 0.6564], ["C", "4c", 0.2254, 0.4442, 0.2826], ["H", "4c", 0.0119, 0.5568, 0.6304], ["H", "4c", 0.0137, 0.148, 0.2617], ["H", "4c", 0.0703, 0.6907, 0.9564], ["H", "4c", 0.0828, 0.1972, 0.4855], ["H", "4c", 0.0911, 0.0711, 0.0357], ["H", "4c", 0.1132, 0.449, 0.8503], ["H", "4c", 0.1297, 0.0351, 0.2383], ["H", "4c", 0.1483, 0.0154, 0.8695], ["H", "4c", 0.1702, 0.4646, 0.1973], ["H", "4c", 0.1748, 0.5909, 0.499], ["H", "4c", 0.1805, 0.6196, 0.8338], ["H", "4c", 0.187, 0.7296, 0.0191], ["H", "4c", 0.2202, 0.2465, 0.699], ["O", "4c", 0.0782, 0.9649, 0.1897], ["O", "4c", 0.1162, 0.1214, 0.996], ["N", "4c", 0.2367, 0.2517, 0.3388]]}}, "values": {"formation_energy_eV_per_atom": -0.18, "energy_above_hull_meV_per_atom": 185, "cohesive_energy_eV_per_atom": 4.83, "band_gap_eV": 3.23, "gap_is_direct": false, "least_direct_gap_eV": 3.36, "density_g_per_cm3": 1.42, "volume_Å3_per_atom": 8.3, "magnetic_order": "none", "covalent_groups_of_non_metals_per_formula_unit": {"C11H13NO2": 1}, "dimensions_of_bonding": 0, "is_polar": true, "nearest_neighbours_Å": {"H–O": 0.98, "C–H": 1.08, "C–N": 1.33, "C–C": 1.34}, "neighbours": {"C1 and C4": "1 H at 1.10 Å, 1 O at 1.41 to 1.43 Å and 2 C at 1.51 to 1.52 Å", "C2 and C5": "3 C at 1.34 to 1.51 Å", "C3, C8 and C10": "1 H at 1.08 to 1.09 Å and 2 C at 1.34 to 1.49 Å (C–C–C 119 to 125°)", "C6 and C7": "2 H at 1.09 to 1.10 Å (106 to 108° apart) and 2 C at 1.49 to 1.53 Å (C–C–C 110 to 113°)", "C9 and C11": "1 H at 1.09 Å, 1 N at 1.33 to 1.34 Å and 1 C at 1.39 to 1.40 Å (N–C–C 122 to 124°)", "H1, H2, H3, H4, H6, H8, H9, H10, H11, H12 and H13": "1 C at 1.08 to 1.10 Å", "H5": "1 O at 0.98 Å, facing 1 O at 1.78 Å (O–H···O 159°)", "H7": "1 O at 1.00 Å, facing 1 N at 1.70 Å (O–H···N 172°)", "O1 and O2": "1 H at 0.98 to 1.00 Å and 1 C at 1.41 to 1.43 Å", "N": "2 C at 1.33 and 1.34 Å (119° apart)"}, "lowest_mixture_of_other_formulas": [{"formula": "C", "share_of_atoms": 0.352}, {"formula": "CH4", "space_group": "I-43m", "share_of_atoms": 0.278, "formation_energy_eV_per_atom": -0.258, "structure_is_from": "the Materials Project"}, {"formula": "NH3·H2O", "space_group": "Pbca", "share_of_atoms": 0.259, "formation_energy_eV_per_atom": -0.675}, {"formula": "H2O", "space_group": "R-3", "share_of_atoms": 0.111, "formation_energy_eV_per_atom": -1.067, "structure_is_from": "the Materials Project"}], "energy_above_that_mixture_meV_per_atom": 185}, "measured": ["Measured at an unlisted temperature: a = 15.561 Å, b = 6.152 Å, c = 11.984 Å and β = 122.08° (Boyd et al., Organic & Biomolecular Chemistry, 2008; COD 7151004). The relaxed volume is 7.8% smaller. In the measured cell, the relaxed fractional coordinates put every atom but H within 0.12 Å of its measured place, and every H within 0.30 Å. A measured place of H is often rough, above all where it was found with X-rays, which hardly see H and put it too near the atom that it is bonded to."], "notes_on_the_results": {"notes": ["DFT reaches this structure both by itself and after a learned potential has taken the relaxation's first steps. No distortion of lower symmetry was looked for, except any that an order of spins or orbitals brings, so the crystal may be unstable against one.", "Its volume ends 8% smaller than in the measured structure from which it began. The calculation leaves out thermal and zero-point expansion.", "The strongest bonds, judged by their lengths, form separate C₁₁H₁₃O₂N groups, and the shortest contact between those is H–N at 1.70 Å. Between atoms other than H it is O–N at 2.69 Å.", "No moments survive from a start with parallel spins.", "The band gap is indirect, from the zone-boundary point k = (1, 0, −0.5) to Γ. The least direct gap lies at the zone-boundary point k = (0, 0, 0.5). Here k is in the reciprocal axes of the conventional cell."]}, "run_times": {"relaxation_and_ground_state": ["The learned potential PET-MAD, first guess at the structure, which DFT may not use (54 atoms): 60 s on 4 vCPUs (AMD EPYC).", "r²SCAN+rVV10 single point, 2 runs (54 atoms, 24 k-points, spin-polarised): 16 to 17 s each on 16 vCPUs (AMD EPYC).", "r²SCAN+rVV10 relaxation, 3 runs (54 atoms): from 23 s (100 k-points, 2 steps) to 48 s (24 k-points, 14 steps) on 16 vCPUs (AMD EPYC), summing to 1.7 min.", "r²SCAN+rVV10 single point with band energies, 2 runs (54 atoms, 24 k-points): 17 s (bands at 35 k-points) and 25 s (bands at 65 k-points) on 16 vCPUs (AMD EPYC).", "Together these used 51 vCPU-minutes."]}}